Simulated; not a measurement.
{"formula": "MgSeO3", "space_group": "Pnma", "property": "electric field gradients and quadrupole couplings", "method": {"name": "r²SCAN", "program": "dft", "known_error": "In our tests on 74 crystals, 83 quadrupole couplings of various elements lay typically 10% from the measured ones, and within 25% four times in five, though small ones can be far off."}, "notes": ["The gradients are for atoms at rest. Vzz is the tensor's principal value of largest size. A coupling is the size of eQVzz/h, for the isotope's tabulated quadrupole moment Q (Stone, IAEA, INDC(NDS)-0833, 2021). A site's number counts its element's sites in the structure's order.", "The remaining notes are on the crystal's structure and ground state.", "A real form can lie above another if it is made at high pressure or temperature. DFT can also misrank two forms, as r²SCAN puts rutile above anatase, and hcp Co above bcc.", "The gap in r²SCAN is typically 20 to 30% too narrow, by our tests."], "caution": "The crystal's structure or ground state is in some doubt; see the notes after the results.", "values": {"sites": {"Mg": {"Vzz_1e21_V_per_m2": -0.93, "asymmetry": 0.66, "Vzz_axis": "at 16° to its shortest bond (to O)", "isotope": "25Mg", "quadrupole_coupling_size_MHz": 4.47, "highest_NQR_line_MHz": 1.25}, "Se": {"Vzz_1e21_V_per_m2": -37.2, "asymmetry": 0.1}, "O1": {"Vzz_1e21_V_per_m2": 13.9, "asymmetry": 0.42, "isotope": "17O", "quadrupole_coupling_size_MHz": 8.58, "highest_NQR_line_MHz": 2.49}, "O2": {"Vzz_1e21_V_per_m2": 13.3, "asymmetry": 0.37, "isotope": "17O", "quadrupole_coupling_size_MHz": 8.21, "highest_NQR_line_MHz": 2.4}}}, "structure": {"cell": {"a": 5.933, "b": 7.663, "c": 5.004}, "sites": [["Mg", "4a", 0, 0, 0], ["Se", "4c", 0.0224, 0.25, 0.4819], ["O", "4c", 0.0691, 0.25, 0.8208], ["O", "8d", 0.1825, 0.0787, 0.3619]], "relaxed_in": "r²SCAN", "starting_structure": "a calculated one from the Materials Project"}, "ground_state": {"method": "r²SCAN", "program": "dft", "energy_above_hull_meV_per_atom": 37, "magnetic_order": "none"}, "notes_on_the_results": {"notes": ["The remaining notes are on the crystal's structure and ground state.", "The crystal lies 37 meV per atom above another structure of this formula, one built by analogy with a form of NiSeO₃, in space group C2/c."]}, "run_times": {"this_property": ["r²SCAN single point with electric field gradients (20 atoms, 180 k-points): 11 s on 4 vCPUs (AMD EPYC)."]}}